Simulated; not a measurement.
{"material": "amorphous In₆₄Sn₂₄Ga₁₂ oxide", "nominal_atomic_percent": {"Ga": 4.58, "In": 24.43, "O": 61.83, "Sn": 9.16}, "how_its_cells_were_made": "The learned potential PET-MAD-S 1.6 cooled 6 melts of about 101 atoms (starting temperature 3200 to 3900 K) at 71 to 230 K/ps, with its pressure corrected to DFT's, to 45% of their starting temperature, and then to 300 K in a few ps. VASP, in r²SCAN+rVV10 without spin, then relaxed each glass's atoms and volume at 0 K. Springs kept the hot anions from pairing. So fast a quench leaves more disorder than a real glass has, and the composition may really crystallise or unmix.", "cell": "Number 4 of 6. One cell's values scatter about the glass's.", "atoms_in_the_cell": {"Ga": 4, "In": 24, "O": 62, "Sn": 10}, "structure": {"method": "A learned potential's quench, last relaxed in r²SCAN+rVV10 by our DFT code.", "cubic_cell_side_angstrom": 10.947, "positions_angstrom": {"Ga": [[2.72, 2.21, 2.5], [6.67, 10.33, 1.79], [7.51, 6.03, 2.58], [2.08, 10.57, 4.29]], "In": [[3.91, 1.94, 10.07], [8.93, 1.35, 1.95], [1.56, 4.67, 6.22], [0.38, 2.16, 10.25], [9.18, 6.2, 5.43], [6.79, 8.6, 5.13], [4.27, 8.11, 1.24], [8.44, 8.3, 0.16], [2.15, 1.54, 7.15], [5.9, 3.21, 1.94], [5.75, 9.27, 9.43], [9.31, 10.74, 5.46], [3.23, 6.26, 8.94], [6.05, 5.38, 10.15], [5.41, 0.82, 4.3], [7.13, 1.86, 10.19], [0.67, 7.18, 10.92], [9.81, 8.71, 2.86], [0.68, 7.94, 7.03], [3.07, 5.01, 1.05], [0.0, 2.3, 4.72], [8.45, 6.84, 8.36], [1.01, 10.42, 1.31], [4.91, 3.62, 6.95]], "O": [[7.37, 2.46, 3.33], [2.83, 2.92, 0.79], [3.72, 7.75, 3.15], [10.82, 6.88, 3.92], [3.81, 8.28, 8.67], [7.84, 4.92, 9.26], [6.0, 9.03, 0.67], [10.29, 3.78, 9.36], [4.11, 10.77, 10.24], [2.5, 10.41, 7.64], [2.44, 8.76, 0.44], [8.93, 8.99, 9.22], [7.55, 2.34, 8.17], [4.38, 6.39, 0.03], [6.12, 10.03, 3.49], [3.78, 10.64, 5.1], [10.37, 4.43, 1.38], [5.74, 4.66, 5.28], [0.99, 10.84, 10.11], [3.03, 3.2, 6.23], [4.8, 1.82, 8.12], [4.46, 2.19, 3.1], [6.96, 0.01, 9.28], [7.21, 4.96, 1.1], [8.38, 5.02, 3.87], [2.06, 6.34, 7.28], [9.06, 1.98, 5.8], [4.86, 7.72, 5.67], [1.58, 6.23, 2.05], [8.65, 2.67, 0.32], [8.47, 4.39, 6.56], [1.85, 5.6, 10.34], [2.4, 0.41, 2.59], [7.64, 7.2, 6.46], [10.04, 1.17, 8.74], [8.5, 10.1, 1.58], [10.22, 6.5, 7.19], [1.04, 9.3, 3.26], [1.21, 0.76, 5.4], [5.51, 3.2, 10.75], [8.89, 8.82, 4.64], [10.9, 1.29, 1.12], [1.36, 3.22, 3.26], [10.51, 9.79, 6.92], [6.33, 7.04, 3.53], [4.77, 4.98, 8.5], [4.62, 4.93, 2.51], [2.66, 5.78, 4.62], [0.41, 2.94, 6.88], [2.04, 8.62, 5.54], [6.85, 7.45, 9.7], [10.8, 4.49, 4.88], [10.65, 8.78, 0.9], [0.89, 8.49, 9.07], [5.4, 9.91, 7.43], [9.66, 6.55, 10.35], [6.62, 1.12, 1.23], [7.29, 10.64, 5.93], [2.12, 2.24, 9.12], [9.98, 0.67, 3.64], [6.09, 2.1, 5.83], [8.63, 7.26, 1.92]], "Sn": [[0.26, 4.98, 3.0], [2.58, 9.7, 9.54], [10.42, 10.18, 8.87], [4.69, 6.11, 4.25], [1.86, 7.48, 3.79], [7.53, 3.47, 5.05], [9.09, 4.63, 10.82], [3.78, 9.17, 6.55], [6.44, 0.74, 7.43], [9.45, 2.93, 7.67]]}}, "density": {"method": "The volume that VASP's r²SCAN+rVV10 gave after the learned potential's quench.", "known_error": "It was 4% from the measured density (root mean square) in 45 oxide glasses and dense films.", "g_per_cm3": 6.6}, "thermal_conductivity": {"method": "Calculated by the harmonic theory of Allen and Feldman, in r²SCAN+rVV10 without spin, by our plane-wave PAW DFT code. That relaxed the cell's atoms again at its volume, to 0.003 eV/Å, and found its force constants by perturbation theory, at 500 eV and Γ. They were interpolated to 4×4×4 wavevectors, with the long-ranged forces of the Born charges. A mode's diffusivity sums its couplings to the others by the heat flux, and we gave that sum's delta function a Gaussian's standard deviation of 1 meV, which is four spacings of the lower half of the modes. The modes have Bose–Einstein statistics, and the structure is frozen at every temperature. Anharmonicity, the long free paths of sound waves, any electrons' heat and a film's interfaces are left out.", "known_error": "It usually reads low, and it failed its check on films. For about 55 bulk oxide glasses at room temperature, it gave a median 0.8 of the measured value, and 0.65 to 1.1 for eight in ten. About a quarter of those were measured as diffusivities, which we multiplied by our own heat capacities. For 19 oxide and nitride films the median was 0.8 too, but that range was 0.5 to 1.6, and it predicted the changes between one laboratory's films no better than assuming none. In–Zn and In–Ga–Zn oxides read 0.45 to 0.75, and no oxide of Hf or Zr could be checked. Other temperatures are nearly unchecked, and the cold values can be much lower still, as Si₃N₄'s was at 100 K.", "at_300_k_w_per_m_k": 0.766, "along_x_y_and_z_at_300_k_w_per_m_k": [0.749, 0.719, 0.83], "by_temperature_w_per_m_k": {"100 K": 0.44, "150 K": 0.57, "200 K": 0.66, "250 K": 0.723, "300 K": 0.766, "400 K": 0.819, "500 K": 0.847, "600 K": 0.864}}, "dielectric_response": {"method": "Perturbation theory in r²SCAN+rVV10 by our DFT code, on a shifted 2×2×2 mesh, with the ions' part from the harmonic modes at Γ. One soft mode can dominate that part in a cell.", "known_error": "These weren't themselves checked against measurements. In 356 oxide cells both constants were a median 2% above those of a method in VASP, whose static constant erred by about 25% against measured oxides. That one was 1.6 to 1.8 times too high for five of nine films with much La or Zr, and only 0.4 to 0.6 of the four highest measured constants, those of Nb₂O₅, SrTa₂O₆, LaLuO₃ and a bismuth borate.", "electronic_dielectric_constant": 4.37, "static_dielectric_constant": 15.6, "mean_born_charges_e": {"Ga": 2.89, "In": 3.29, "O": -2.11, "Sn": 4.04}}, "notes_on_the_results": {"remarks": ["1 of the 6 melts showed Bragg peaks at first, and ended amorphous only when cooled again, faster."]}, "run_times": ["r²SCAN+rVV10 relaxation, perturbation theory with a field and Allen–Feldman sums in our DFT code (100 atoms): 658 s on 16 vCPUs (AMD EPYC)."]}